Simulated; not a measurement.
{"formula": "Sc5NS4", "space_group": "I4/m", "property": "Bader charges", "method": {"name": "r²SCAN, with Bader's analysis of the density", "program": "our DFT code", "known_error": "In our tests on over 100 crystals, our DFT code's and VASP's mean charges of an element differed by 0.01 e in the median, and by about 0.3 e at most, in perchlorates, where our DFT code's match a calculation with all the electrons."}, "notes": ["A Bader charge is not an oxidation state: in a salt it's usually smaller, and in an alloy it also counts how the atoms share the space.", "Our own script averages the atoms' charges, and gives any maximum of the density on a bond between two like atoms of a non-metal or metalloid to those atoms.", "Electrons between the atoms, as in an electride, count as an atom's unless the density has a maximum there."], "structure": {"cell": {"a": 8.046, "c": 5.105}, "sites": [["Sc", "2a", 0, 0, 0], ["Sc", "8h", 0.238, 0.4103, 0], ["N", "2b", 0, 0, 0.5], ["S", "8h", 0.094, 0.6967, 0]], "relaxed_in": "r²SCAN", "starting_structure": "a calculated one from the Alexandria database"}, "values": {"mean_charges_e": {"Sc": 1.65, "N": -2.03, "S": -1.55}, "mean_basin_volumes_Å3": {"Sc": 10.5, "N": 16.6, "S": 24.0}}, "ground_state": {"method": "r²SCAN", "program": "our DFT code", "energy_above_hull_meV_per_atom": 80, "magnetic_order": "none"}, "run_times": {"this_property": ["Our DFT code, r²SCAN single point with Bader charges (10 atoms, 648 k-points): 23 s on 4 vCPUs (AMD EPYC)."]}}